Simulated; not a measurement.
{"formula": "MnIBr", "space_group": "P2_1/c", "property": "orbital make-up of the electronic states", "method": {"name": "r²SCAN+U+rVV10 (U = 1.7 eV on Mn), with Löwdin's projections of the states", "program": "our DFT code", "known_error": "In our tests on eleven compounds of Cr to Ni, VASP's U, which acts on other orbitals than our DFT code's, gave the d states 1 to 9 points more of the valence edge, in one made the lowest empty state another band's, and moved the d states' centre up by up to 0.4 eV and the anion's p down by up to 0.6 in the five where those were compared, while another choice of orbitals often changes a share by 10 to 60% of itself."}, "notes": ["Our DFT code projects the states on free atoms' orbitals, made orthogonal by Löwdin's method, and our own script averages over energy, so counts and shares are approximate.", "A shell's centre is the mean energy of the middle 80% of its filled states, over all its element's atoms, and its marks are the means around their 10% and 90% points. Its count includes its share of the bonds, so a formally empty shell has one too.", "Energies are from the valence-band top, and states are counted down to −12 eV, or −17 for I 5p and Br 4p. A shell may have gaps between its marks, so its centre is a mean and needn't be a level. Weight in a distant band can pull a mark far out, and the centre too.", "The U lowers the filled states of the shell that it acts on and raises the empty ones, so these figures depend on its size.", "The shares of the highest filled and the lowest empty state are means over any states that are degenerate with them. Those within 0.3 eV can differ, since a flatter band nearby can outweigh that state.", "The rest of the states lies in shells that aren't named, such as most elements' outer s, or in no orbital, as between the atoms. Most metals' empty p shells aren't projected on, so their neighbours' counts and shares take in part of that weight.", "These states are calculated without spin–orbit coupling, which would split Br 4p and I 5p.", "The remaining notes are on the crystal's structure and ground state.", "In our tests on five chlorides and bromides, the gap in r²SCAN with a U was up to 1.5 eV too narrow.", "r²SCAN+U+rVV10 can choose the wrong magnetic order, or give one to a crystal that really has none."], "structure": {"cell": {"a": 6.682, "b": 7.987, "c": 6.942, "beta": 92.1}, "sites": [["Mn", "4e", 0.0013, 0.1248, 0.2436], ["I", "4e", 0.2588, 0.1214, 0.5915], ["Br", "4e", 0.2182, 0.6288, 0.5914]], "relaxed_in": "r²SCAN+U+rVV10 (U = 1.7 eV on Mn)", "starting_structure": "a calculated one from the Alexandria database"}, "values": {"filled_shells": {"Mn 3d": {"electrons_per_atom": 5.2, "centre_eV": -3.71, "lower_mark_eV": -4.5, "upper_mark_eV": -1.7}, "I 5p": {"electrons_per_atom": 5.5, "centre_eV": -1.84, "lower_mark_eV": -3.9, "upper_mark_eV": -0.4}, "Br 4p": {"electrons_per_atom": 5.6, "centre_eV": -2.62, "lower_mark_eV": -4.3, "upper_mark_eV": -0.9}}, "shares_within_0.3_eV_of_the_valence_band_top_percent": {"I 5p": 67, "Br 4p": 17, "Mn 3d": 14, "the rest": 1}, "shares_within_0.3_eV_of_the_conduction_band_bottom_percent": {"Mn 3d": 85, "I 5p": 1, "Br 4p": 1, "the rest": 13}, "shares_of_the_highest_filled_state_percent": {"I 5p": 67, "Br 4p": 17, "Mn 3d": 15, "the rest": 1}, "shares_of_the_lowest_empty_state_percent": {"Mn 3d": 82, "I 5p": 1, "Br 4p": 1, "the rest": 17}}, "ground_state": {"method": "r²SCAN+U+rVV10", "program": "our DFT code", "energy_above_hull_meV_per_atom": 8, "magnetic_order": "antiferromagnetic"}, "run_times": {"this_property": ["Our DFT code, r²SCAN+U+rVV10 single point with density of states (24 atoms, 48 k-points, 280-point k-mesh for the density of states, spin-polarised): 2.3 min on 16 vCPUs (AMD EPYC)."]}}